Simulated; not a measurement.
{"formula": "KCuHfS3", "space_group": "Cmcm", "property": "phonon spectrum", "method": {"name": "harmonic phonons by finite displacements in r²SCAN", "program": "The DFT code for the forces and phonopy 4.13 for the interpolation, with our own scripts for the force constants and sums", "known_error": "In our tests of r²SCAN on insulators without moments, the highest optical frequency at Γ, without any longitudinal shift, was typically 1.3% from the measured one (91 crystals) and the entropy at 298 K 1.2% (62), with nine in ten within about 6 and 4%, but one soft polar mode was 30% too low."}, "notes": ["The force constants are from frozen waves at 6 distinct wavevectors, on a superlattice that is at least 7 Å across.", "The LO–TO splitting is from Born charges and ε∞ found by perturbation theory with r²SCAN.", "On a superlattice under 10 Å across the displacements may be off by 5% or more, since it has few of the long waves on which they rest.", "The sums over the modes are given whether or not the crystal survives to each temperature, and leave out anharmonicity and thermal expansion.", "An instability between the calculated wavevectors could be missed, as could a weak one to a uniform strain.", "The Debye temperature is that of a Debye spectrum with the same mean frequency, and can lie far from the usual one, which rests on the sound waves.", "The dispersion's lines are in the reciprocal axes of the conventional cell, and run from Γ up to the wave that doubles the primitive cell. A point with * is interpolated, which is least sure for the lowest branches, and can make a real mode imaginary. At ζ = 0 the longitudinal modes have their shift for that direction. On a superlattice under 10 Å across, a low mode with * can be off by half or more, as one was in our test of HfVGe.", "Wavevectors q are in the reciprocal axes of the conventional cell. After ≡ comes the shortest equivalent one.", "The values leave out spin–orbit coupling.", "The remaining notes are on the crystal's structure and ground state.", "r²SCAN puts Cu's and Ag's filled d levels too high, so such a compound's gap is typically 0.6 to 1.1 eV too narrow, and can close."], "values": {"has_imaginary_modes": false, "highest_frequency_cm-1": 344, "optical_frequencies_at_gamma_cm-1": [55, 57, 68, 76, 79, 83, 95, 99, 100, 102, 110, 119, 128, 134, 137, 150, 150, 204, 232, 232, 250, 251, 260, 267, 267, 268, 280, 291, 302, 309, 316, 330, 344], "frequencies_at_zone_boundary_cm-1": {"q = (1, 0, 0) ≡ (0, 1, 0)": [24, 33, 52, 55, 59, 69, 78, 78, 81, 85, 96, 98, 98, 110, 118, 119, 149, 150, 151, 151, 204, 230, 232, 253, 260, 260, 265, 267, 268, 290, 293, 304, 319, 322, 331, 344], "q = (0, 0, 1/2)": [33, 33, 41, 41, 71, 71, 82, 82, 94, 94, 100, 100, 105, 105, 129, 129, 132, 132, 150, 150, 232, 232, 254, 254, 263, 263, 267, 267, 284, 284, 296, 296, 318, 318, 339, 339], "q = (1, 0, 1/2) ≡ (0, 1, 1/2)": [48, 48, 48, 48, 75, 75, 78, 78, 95, 95, 97, 97, 103, 103, 115, 115, 142, 142, 150, 150, 231, 231, 255, 255, 260, 260, 268, 268, 280, 280, 300, 300, 317, 317, 339, 339], "q = (1/2, 1/2, 0)": [54, 64, 67, 72, 74, 86, 92, 95, 103, 106, 110, 120, 121, 122, 135, 137, 142, 157, 223, 227, 240, 245, 248, 251, 260, 262, 267, 276, 281, 293, 302, 305, 309, 310, 318, 340], "q = (1/2, 1/2, 1/2)": [66, 66, 74, 74, 90, 90, 96, 96, 102, 102, 106, 106, 121, 121, 133, 133, 151, 151, 229, 229, 241, 241, 256, 256, 261, 261, 274, 274, 282, 282, 304, 304, 314, 314, 325, 325]}, "dispersion_cm-1": {"(ζ, 0, 0)": {"ζ = 0": [0, 0, 0, 55, 57, 75, 76, 79, 83, 95, 100, 100, 102, 110, 119, 128, 134, 137, 149, 204, 232, 232, 250, 251, 260, 264, 267, 268, 280, 283, 291, 302, 309, 316, 330, 344], "ζ = 1/2*": [54, 64, 67, 73, 74, 88, 92, 93, 103, 106, 111, 120, 122, 122, 131, 137, 147, 155, 223, 227, 240, 245, 248, 251, 260, 261, 267, 275, 281, 292, 303, 305, 309, 311, 318, 340], "ζ = 1": [24, 33, 52, 55, 59, 69, 78, 78, 81, 85, 96, 98, 98, 110, 118, 119, 149, 150, 151, 151, 204, 230, 232, 253, 260, 260, 265, 267, 268, 290, 293, 304, 319, 322, 331, 344]}, "(0, ζ, 0)": {"ζ = 0": [0, 0, 0, 55, 57, 68, 76, 79, 83, 95, 99, 100, 102, 110, 119, 128, 136, 149, 150, 160, 204, 232, 232, 250, 251, 260, 267, 267, 273, 291, 291, 309, 316, 319, 330, 344], "ζ = 1/2*": [17, 23, 36, 55, 59, 68, 76, 78, 82, 88, 98, 99, 105, 106, 119, 121, 145, 150, 150, 156, 204, 231, 232, 252, 255, 260, 267, 267, 269, 290, 292, 306, 319, 319, 331, 344], "ζ = 1": [24, 33, 52, 55, 59, 69, 78, 78, 81, 85, 96, 98, 98, 110, 118, 119, 149, 150, 151, 151, 204, 230, 232, 253, 260, 260, 265, 267, 268, 290, 293, 304, 319, 322, 331, 344]}, "(0, 0, ζ)": {"ζ = 0": [0, 0, 0, 55, 61, 68, 76, 79, 91, 99, 100, 102, 110, 119, 128, 128, 134, 137, 149, 150, 232, 232, 250, 251, 260, 267, 267, 268, 280, 291, 291, 302, 309, 326, 330, 344], "ζ = 1/4*": [15, 23, 47, 51, 52, 69, 74, 82, 96, 97, 99, 101, 109, 113, 128, 130, 132, 134, 150, 150, 232, 232, 250, 256, 258, 267, 267, 268, 280, 288, 293, 300, 313, 322, 334, 343], "ζ = 1/2": [33, 33, 41, 41, 71, 71, 82, 82, 94, 94, 100, 100, 105, 105, 129, 129, 132, 132, 150, 150, 232, 232, 254, 254, 263, 263, 267, 267, 284, 284, 296, 296, 318, 318, 339, 339]}}, "density_of_states": {"bin_width_cm-1": 20, "percent_of_modes": [0, 1, 4, 9, 12, 12, 9, 3, 1, 1, 1, 7, 10, 8, 6, 11, 4, 1]}, "mean_frequency_cm-1": 184, "mean_frequency_by_element_cm-1": {"K": 109, "Cu": 131, "Hf": 105, "S": 254}, "debye_temperature_of_the_mean_frequency_K": 354, "widest_gap_cm-1": 0, "zero_point_energy_meV_per_atom": 34.3, "vibrational_free_energy_meV_per_atom": {"50 K": 34, "100 K": 30, "200 K": 11, "298 K": -18, "600 K": -149, "1000 K": -383}, "vibrational_entropy_J_per_K_mol_atoms": {"50 K": 3.8, "100 K": 11.3, "200 K": 23.9, "298 K": 32.8, "600 K": 49.5, "1000 K": 62.0}, "isochoric_heat_capacity_J_per_K_mol_atoms": {"50 K": 7.3, "100 K": 14.6, "200 K": 21.1, "298 K": 23.0, "600 K": 24.4, "1000 K": 24.8}, "isochoric_specific_heat_at_298_K_J_per_g_K": 0.366, "mean_on_site_force_constant_N_per_m": {"K": 29, "Cu": 84, "Hf": 153, "S": 130}, "rms_displacement_along_one_axis_at_298_K_Å": {"K": 0.143, "Cu": 0.112, "Hf": 0.088, "S": 0.089}, "rms_displacement_along_one_axis_at_0_K_Å": {"K": 0.066, "Cu": 0.05, "Hf": 0.034, "S": 0.05}, "rms_displacement_by_axis_at_298_K_Å": {"K": {"a": 0.123, "b": 0.126, "c": 0.175}, "Cu": {"a": 0.118, "b": 0.119, "c": 0.098}, "Hf": {"a": 0.076, "b": 0.1, "c": 0.087}, "S": {"a": 0.085, "b": 0.095, "c": 0.087}}}, "structure": {"cell": {"a": 3.724, "b": 14.103, "c": 9.748}, "sites": [["K", "4c", 0, 0.2556, 0.25], ["Cu", "4c", 0, 0.5358, 0.25], ["Hf", "4a", 0, 0, 0], ["S", "4c", 0, 0.9378, 0.25], ["S", "8f", 0, 0.3794, 0.5517]], "relaxed_in": "r²SCAN", "starting_structure": "a calculated one from the Materials Project"}, "ground_state": {"method": "r²SCAN", "program": "dft", "energy_above_hull_meV_per_atom": 0, "magnetic_order": "none"}, "notes_on_the_results": {"notes": ["The optical frequencies at Γ are without the shift of the longitudinal modes, which takes none above the highest.", "The zone's boundary is listed only where a wave doubles the cell. The softest mode there has 65% of its kinetic energy on Hf, 21% on S and 13% on Cu, and moves the atoms mostly along c. Hf moves furthest.", "The spectrum has no gap wider than 6 cm⁻¹."]}, "run_times": {"this_property": ["r²SCAN single point, 55 runs: from 17 s (12 atoms, 256 k-points) to 65 s (24 atoms, 128 k-points) on 16 vCPUs (AMD EPYC), summing to 41 min.", "r²SCAN DFPT permittivity and Born charges with their ground state (12 atoms, 120 k-points, 810-point k-mesh for the density and further k-points of its own for the field's response): 1.8 min on 16 vCPUs (AMD EPYC).", "phonopy, phonon spectrum and thermal properties from given force constants (12 atoms): 3 s on 4 vCPUs (AMD EPYC).", "phonopy, phonon density of states from given force constants (12 atoms): 2 s on 4 vCPUs (AMD EPYC).", "phonopy, phonon dispersion from given force constants (12 atoms): 2 s on 4 vCPUs (AMD EPYC).", "Together these used 11 vCPU-hours."]}}